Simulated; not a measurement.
{"fragment": "HCOOH", "formula": "CH2O2", "face": "Ru(10-15)", "about": "Part of a network of reactions for the thermal atomic layer deposition of Ru on itself. The slab was cut from the crystal at rev-vdW-DF2's lattice (a = 2.711, c = 4.276 Å), and is 7.2 Å thick, with its lowest 50% of atoms held. It has narrow (0001) terraces, between steps of both close-packed sorts. In rev-vdW-DF2's tests of this slab with Cl, CO and an adatom, a finer k-mesh than the energies' moved an energy of adsorption by up to 0.01 eV (0.6%), a wider cell (where the site was the same) by 0.01 eV (0.6%), and more held layers by 0.13 eV (7.0%), where the percentages are of those energies' mean size.", "method": "Plane-wave PAW DFT. rev-vdW-DF2 made the structures and vibrations, from starts that learned potentials proposed, and r²SCAN+rVV10, optB88-vdW and RPBE are single points on those structures. optB88-vdW is close kin to rev-vdW-DF2, so their agreement shows little, and RPBE has no dispersion, so it binds large fragments too weakly. A star marks what is adsorbed. Each fragment is alone in its cell on a clean face, where a film that grows is crowded and rough. Energies are electronic, with no zero-point energy unless they say so. The slab is Ru80, with its lowest 40 atoms held, in a cell of 1.35 nm² by 25 Å, with a dipole correction. Its k-mesh is 2×2 shifted for structures and 3×3 for energies, which are extrapolated from a Gaussian smearing of 0.2 eV. Each energy had a search for lower electronic states. rev-vdW-DF2's also tested for a magnet, and the other methods have spin only where it found one. Free molecules and solids were relaxed in rev-vdW-DF2 too, in cells and meshes of their own, and each method has one cutoff for them and the slab. Atoms count as bonded within 1.22 times the sum of their covalent radii plus 0.1 Å, and hollows of different stacking aren't told apart. Wavenumbers are with the slab held still, so by the reduced mass the stretch of a bond to one of its atoms is too low, by up to about half where that atom is much the lighter.", "search": "The learned potential PET-MAD relaxed 112 starts, which were made by docking it at random sites. It then tried 64 changes to the lowest. Another learned potential relaxed 144 more starts. DFT relaxed 5 of the proposed structures.", "known_errors": ["Against 9 binding energies of H, O and small molecules on Ru, Rh and Ir, derived from measurements, the mean absolute error was 0.33 eV (29% of the mean size) in rev-vdW-DF2, 0.49 (43%) in r²SCAN+rVV10, 0.33 (29%) in optB88-vdW and 0.29 (25%) in RPBE. In rev-vdW-DF2, all of them were too strong. RPBE's error is mostly that of NH₃ and two alkanes, which it binds too weakly or not at all. In rev-vdW-DF2, 7 differences between them of over 0.2 eV (0.61 on average) were 25% off, and 100% had the right sign. So rev-vdW-DF2 missed our pass mark (0.2 eV and 25%, with differences under 50% off and 85% right in sign). Trends between faces are barely tested. No measured case had a halogen, a precursor or a large ligand, or was on Mo or a compound.", "A random 75 early fragments were searched again, about three times as hard and from another seed. In rev-vdW-DF2 that found a state over 0.1 eV lower (3% of a mean formation energy) in 6 of them, by at most 0.8 eV. The larger ones among them had had about 50 to 65 starts on PET-MAD, where later ones have 112."], "first_starts_that_became_something_else_on_PET-MAD": {"COOH* + H*": 11, "CO* + OH* + H*": 1}, "adsorption_energy_eV": {"reaction": "HCOOH(g) → HCOOH*", "rev-vdW-DF2": -1.31, "r²SCAN+rVV10": -1.6, "optB88-vdW": -1.29, "RPBE": -0.52, "range": "1.08 eV, 92% of their mean size (0.31 eV without RPBE)", "signs": "agree"}, "formation_energy_eV": {"reaction": "2 H2O(g) + CH4(g) → HCOOH* + 3 H2(g)", "rev-vdW-DF2": 0.66, "r²SCAN+rVV10": 0.66, "optB88-vdW": 0.62, "RPBE": 1.61, "range": "0.99 eV, 112% of their mean size (0.04 eV without RPBE)", "signs": "agree"}, "desorption": {"about": "Whole, by detailed balance with an ideal gas, assuming that every collision sticks with no barrier, on 15 sites a nm². It may react sooner. The adsorbate's atoms vibrate harmonically on a rigid slab, with imaginary modes and those under 50 cm⁻¹ raised to that, which understates the entropy of what is loosely bound.", "°C": [200, 300, 400], "rev-vdW-DF2_zero_point_change_on_adsorbing_eV": 0.01, "free_energy_of_adsorption_at_10_Pa_eV": {"rev-vdW-DF2": [-0.04, 0.22, 0.48], "r²SCAN+rVV10": [-0.33, -0.07, 0.19], "optB88-vdW": [-0.02, 0.24, 0.5], "RPBE": [0.75, 1.01, 1.26]}, "log10_rate_constant_per_s": {"rev-vdW-DF2": [3.7, 6.0, 7.6], "r²SCAN+rVV10": [0.6, 3.4, 5.4], "optB88-vdW": [3.9, 6.2, 7.7], "RPBE": [12.0, 12.9, 13.4], "range": [11.4, 9.5, 8.0], "range_without_RPBE": [3.3, 2.8, 2.3]}}, "in_rev-vdW-DF2": {"bonded": "O to 1 Ru (×2); C to 1 Ru", "bonds_to_the_slab_Å": {"O1–Ru(s)": [2.01], "C2–Ru(s)": [2.15], "O4–Ru(s)": [2.24]}, "own_bonds_Å": {"O1–C2": 1.32, "C2–H3": 1.1, "C2–O4": 1.44, "O4–H5": 0.98}, "bader_charge_e": -0.44, "bader_charges_e": {"O1": -1.05, "C2": 0.95, "H3": 0.1, "O4": -1.01, "H5": 0.58}, "work_function_eV": {"clean": 4.87, "with_it": 4.71}, "d_band_centre_of_the_bonded_atoms_when_clean_eV": -1.32, "largest_move_of_a_slab_atom_Å": 0.06, "wavenumbers_cm-1": "76 101 124 253 371 476 513 602 782 961 1092 1208 1291 2993 3537", "poses_and_their_eV_above_it_on_the_structures_mesh": [["O to 1 Ru (×2); C to 1 Ru", 0.0], ["O to 1 Ru (×2); C to 1 Ru", 0.13], ["O to 1 Ru", 0.14], ["O to 1 Ru (×2); C to 1 Ru", 0.24]], "structure_Å": "O1 0.00 0.00 1.77; C2 -0.40 1.25 1.62; H3 -1.45 1.49 1.84; O4 0.47 2.26 2.15; H5 1.33 1.82 2.36; Ru(s) 0.67 -0.34 -0.10; Ru(s) 0.33 2.34 -0.09"}, "doubts": ["Some of these results are doubtful; see the notes after them."], "notes_on_the_results": {"doubts": ["In DFT 1 of its 5 starts didn't stay whole, and the lowest of those became COOH* + H*, so this minimum may be a high and short-lived one, whose energy is no guide to how strongly the face binds it."]}, "run_times": ["a search for a fragment's poses with the learned potential PET-MAD (85 atoms): 499 s on 16 vCPUs (AMD EPYC).", "relaxations with a learned potential, and not DFT (85 atoms): 29 s on one shared H100.", "rev-vdW-DF2 relaxation of a slab, 6 runs (80 to 85 atoms): 45 to 760 s each on 16 vCPUs (AMD EPYC, Intel Xeon).", "rev-vdW-DF2 single point on a slab, with a search for lower electronic states, 3 runs (80 to 85 atoms): 31 to 407 s each on 16 vCPUs (AMD EPYC).", "r²SCAN+rVV10 single point on a slab, with a search for lower electronic states, 2 runs (80 to 85 atoms): 170 to 765 s each on 16 vCPUs (AMD EPYC, Intel Xeon).", "optB88-vdW single point on a slab, with a search for lower electronic states, 2 runs (80 to 85 atoms): 45 to 72 s each on 16 vCPUs (AMD EPYC).", "RPBE single point on a slab, with a search for lower electronic states, 2 runs (80 to 85 atoms): 39 to 59 s each on 16 vCPUs (AMD EPYC).", "rev-vdW-DF2 force constants of an adsorbate by finite differences in the DFT code (85 atoms): 681 s on 16 vCPUs (AMD EPYC)."]}